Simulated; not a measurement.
{"formula": "CrRhAsO6", "space_group": "P-31c", "property": "magnetic moments under pressure", "method": {"name": "r²SCAN+U (U = 1 eV on Cr), from cells of slightly less and more volume with the shape and atoms relaxed, at 0 K", "program": "dft", "known_error": "In our tests of r²SCAN on three strongly magnetic metals, the net moment's fall with pressure was within 12% of the measured one in two of them, but three times too small in YFe₂, and in 29 crystals whose d ln m/d ln V was 1 or more, another meta-GGA found no magnetic order in half, and typically differed by a factor of two in the rest."}, "notes": ["The remaining notes are on the crystal's structure and ground state.", "r²SCAN+U can choose the wrong magnetic order, or give one to a crystal that really has none."], "caution": "The crystal's structure or ground state is in some doubt; see the notes after the results.", "values": {"log_moment_slope_with_log_volume": 0.52, "hydrostatic_bulk_modulus_GPa": 229}, "structure": {"cell": {"a": 4.883, "c": 8.396}, "sites": [["Cr", "2c", "1/3", "2/3", 0.25], ["Rh", "2b", 0, 0, 0], ["As", "2d", "2/3", "1/3", 0.25], ["O", "12i", 0.0148, 0.3563, 0.6306]], "relaxed_in": "r²SCAN+U (U = 1 eV on Cr)", "starting_structure": "a calculated one from the Alexandria database"}, "ground_state": {"method": "r²SCAN+U", "program": "dft", "energy_above_hull_meV_per_atom": 91, "magnetic_order": "ferromagnetic"}, "notes_on_the_results": {"notes": ["With 2% less and more volume (steps of 0.02 in ln V), and the shape and atoms relaxed, in the same magnetic order, the pressure changes by +4.79 and −4.37 GPa, which is a bulk modulus of 229 GPa. Each 1% of volume changes a by 0.25% and c by 0.51%.", "The integral of the spin density's size, which is 0.38 μB per atom, changes by −1.03% when squeezed and by +1.03% when stretched, so d ln m/d ln V is 0.52. The net moment doesn't change.", "The remaining notes are on the crystal's structure and ground state.", "The Cr ions lie on a symmetry axis and, by a rough count from the net moment, may have their d level partly filled. Uniform strains that split it led to no clearly lower state, but no run started from a Jahn–Teller distortion that alternates from ion to ion. So r²SCAN+U could have missed a gap that needs such a distortion, or an order of the orbitals or charges.", "The crystal comes out as a metal with its U, which suits insulators: a U favours moments, and an order of charges or orbitals that would open a gap can be missed."]}, "run_times": {"this_property": ["r²SCAN+U relaxation in a fixed cell, 5 runs (18 atoms, 600 k-points, spin-polarised): from 30 s (1 step) to 46 s (3 steps) on 16 vCPUs (Intel Xeon), summing to 3.3 min."]}}